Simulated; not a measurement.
{"formula": "Cu2O", "space_group": "Cmcm", "property": "core-level shift in X-ray photoemission", "of": {"line": "O 1s", "reference": "IrO₂, in space group 136"}, "method": {"name": "r²SCAN without spin–orbit coupling, with a core electron taken out of one atom in a supercell of 48 atoms, and the valence electrons relaxed (ΔSCF). Our own script subtracts the reference crystal's result", "program": "VASP 6.6.1, with our DFT code and pydefect 0.10.1 for a charged supercell's images", "known_error": "In our tests on 16 lines of oxides with a gap, 11 shifts were 0.4 to 1.5 eV above the measured ones, by 1.1 on average, and the others, which were Ti's and those of the narrow-gap Bi₂O₂Se, were up to 0.8 below them."}, "notes": ["The hole leaves the supercell charged. The screening part includes a correction of +0.31 eV for its periodic images, with the electrons' permittivity of 7.7 to 7.9 that our DFT code gives in r²SCAN.", "Counted from the valence band's top, as the known error's measurements of such crystals are too, a shift tells as much of that top as of the atom's charge. Counted from the Fermi level, as most spectra are, the line would lie higher by up to that top's real distance from the conduction band. The top is r²SCAN's, whose error differs between kinds of state, so a small shift between two crystals with unlike tops may be the functional's.", "A positive shift is a higher binding energy than the reference's. The initial-state part is from the level's depth in the ground state, and the screening part is positive where the hole is screened less well than in the reference. Satellites, vibrations and surfaces are left out.", "The level's depth is from the crystal's own cell, and the screening part from two runs of the supercell with the same settings, with the hole and without. There the hole's atom is a species of its own, and the others may have softer PAW files.", "The reference was calculated at its measured structure.", "The remaining notes are on the crystal's structure and ground state.", "r²SCAN binds monovalent Cu in oxides too weakly against divalent Cu and the metal, by about 0.1 eV for each Cu atom in our test against measurement. So it makes Cu₂O unstable against CuO and Cu, though the real one is stable.", "r²SCAN puts Cu's and Ag's filled d levels too high, so such a compound's gap is typically 0.8 to 1.5 eV too narrow, and can close."], "caution": "The crystal's structure or ground state is in some doubt; see the notes after the results.", "values": {"binding_energy_from_the_valence_band_top_eV": 530.86, "binding_energy_shift_eV": 0.86, "initial_state_part_eV": 0.11, "screening_part_eV": 0.75, "counted_from": "the valence band's top", "reference_counted_from": "the Fermi level"}, "structure": {"cell": {"a": 3.692, "b": 7.215, "c": 5.888}, "sites": [["Cu", "4a", 0, 0, 0], ["Cu", "4c", 0, 0.311, 0.25], ["O", "4c", 0, 0.8437, 0.25]], "relaxed_in": "r²SCAN", "starting_structure": "a calculated one from the Open Quantum Materials Database"}, "ground_state": {"method": "r²SCAN", "program": "our DFT code", "energy_above_hull_meV_per_atom": 120, "magnetic_order": "none"}, "notes_on_the_results": {"notes": ["The remaining notes are on the crystal's structure and ground state.", "Another structure of this formula, a measured one (COD 9007497) in space group Pn-3m, lies 93 meV per atom below the crystal."]}, "run_times": {"this_property": ["Our DFT code, r²SCAN DFPT permittivity and Born charges with their ground state (6 atoms, 400 k-points, further k-points of its own for the field's response): 16 s on 16 vCPUs (AMD EPYC).", "pydefect, image-charge correction: 2 s on 4 vCPUs (AMD EPYC).", "Its runs, timed or not, include those on its reference."]}}